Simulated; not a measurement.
{"formula": "MgSnBi2", "space_group": "I-42d", "property": "Raman spectrum", "method": {"name": "harmonic modes at Γ, from force constants by displacements in r²SCAN+rVV10", "program": "The DFT code, with our own scripts for the modes and their symmetries", "known_error": "In our tests on 8 metals, half of 23 measured Raman lines were met within 2.1%, but three were 13 to 15% off."}, "notes": ["Only a few kinds of bond are examined in naming a mode's motion, so it may also stretch others.", "The lines' areas aren't calculated.", "The k-points can move a metal's low modes far: in our tests a denser mesh raised one by half in one metal, and made a large imaginary one real in another.", "The vibrations are calculated without spin–orbit coupling, which can shift them with such heavy atoms."], "caution": "Some of these results are doubtful; see the notes after them.", "values": {"lines_allowed_by_symmetry": 13, "strongest_line_cm-1": null, "strongest_line_percent_of_area": null, "strongest_line_efficiency_1e-9_per_cm_per_sr": null, "total_efficiency_1e-9_per_cm_per_sr": null, "lines": [{"frequency_cm-1": 23, "symmetry": "E", "kinetic_energy_and_motion": "Bi 79%"}, {"frequency_cm-1": 42, "symmetry": "B2", "kinetic_energy_and_motion": "Bi 76%, Sn 16%"}, {"frequency_cm-1": 43, "symmetry": "E", "kinetic_energy_and_motion": "Bi 76%, Sn 21%"}, {"frequency_cm-1": 50, "symmetry": "B1", "kinetic_energy_and_motion": "Bi 73%, Sn 20%"}, {"frequency_cm-1": 92, "symmetry": "A1", "kinetic_energy_and_motion": "Bi 100%"}, {"frequency_cm-1": 149, "symmetry": "B2", "kinetic_energy_and_motion": "Sn 62%, Bi 37%; stretches Sn–Bi"}, {"frequency_cm-1": 149, "symmetry": "E", "kinetic_energy_and_motion": "Sn 76%, Bi 23%; stretches Sn–Bi"}, {"frequency_cm-1": 149, "symmetry": "B1", "kinetic_energy_and_motion": "Sn 78%, Bi 22%; stretches Sn–Bi"}, {"frequency_cm-1": 154, "symmetry": "E", "kinetic_energy_and_motion": "Sn 70%, Bi 30%; stretches Sn–Bi"}, {"frequency_cm-1": 221, "symmetry": "E", "kinetic_energy_and_motion": "Mg 93%; stretches Mg–Bi"}, {"frequency_cm-1": 233, "symmetry": "E", "kinetic_energy_and_motion": "Mg 89%; stretches Mg–Bi"}, {"frequency_cm-1": 238, "symmetry": "B2", "kinetic_energy_and_motion": "Mg 87%; stretches Mg–Bi"}, {"frequency_cm-1": 239, "symmetry": "B1", "kinetic_energy_and_motion": "Mg 93%; stretches Mg–Bi"}], "optical_modes_by_where_symmetry_allows_them": {"Raman": "A1 + 3B1", "Raman and infrared": "3B2 + 6E", "neither Raman nor infrared": "2A2"}}, "structure": {"cell": {"a": 6.699, "c": 13.232}, "sites": [["Mg", "4a", 0, 0, 0], ["Sn", "4b", 0, 0, 0.5], ["Bi", "8d", 0.2453, 0.25, 0.125]], "relaxed_in": "r²SCAN+rVV10", "starting_structure": "a calculated one from the Alexandria database"}, "ground_state": {"method": "r²SCAN+rVV10", "program": "dft", "energy_above_hull_meV_per_atom": 99, "magnetic_order": "none"}, "notes_on_the_results": {"notes": ["In r²SCAN+rVV10 the crystal has no gap, so any laser would be in resonance.", "A separate calculation of its harmonic spectrum, by frozen waves, found no imaginary mode at its own wavevectors.", "The remaining notes are on the crystal's structure and ground state.", "The ground state's bands, in r²SCAN+rVV10, touch or overlap only slightly, and that functional can close a real gap.", "Spin–orbit coupling takes the ground state's density of states at the Fermi level from 0.00 to 0.03 per eV per atom."]}, "run_times": {"this_property": ["r²SCAN+rVV10 finite-difference Γ-point phonons with their ground state (8 atoms, 288 k-points): 2.6 min on 16 vCPUs (AMD EPYC)."]}}